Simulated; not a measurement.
{"formula": "Fe4CoNi7", "space_group": "P-1", "property": "magnetocrystalline anisotropy and orbital moments", "method": {"name": "r²SCAN with spin–orbit coupling, in the projected form, by second variation, summed by tetrahedra, without the spins' canting", "program": "dft", "known_error": "On 20 ferromagnetic metals in our tests, given their measured structures and orders, it had the measured easy direction for 16 and the anisotropy constant within a factor of two for 10, but another order can reverse its sign. r²SCAN has no unique form for spins that can tilt. On 60 random magnets with small cells, in the DFT code but with smearing, older PAW data and coarser k-meshes, the spin–orbit part in its multicollinear form, which we trust less, differed from the projected form's by a median of 21%, and had the other sign for 6."}, "notes": ["The anisotropy field is 2K/M, the magnetic hardness is √(K/μ₀M²), and the bound on the energy product is for a coercivity as large as that field.", "The anisotropy is for 0 K, and includes the dipolar energy. We haven't tested the orbital moments against measurements.", "An element's sites are numbered as they come in the structure.", "The remaining notes are on the crystal's structure and ground state.", "r²SCAN puts the magnetic metals Cr, Fe and Co too low in energy beside many of their compounds, so one that has been made can seem unstable, most of all where that element is among its competing phases.", "r²SCAN can give a metal moments that are too large, or that the real one lacks, and can choose the wrong order."], "structure": {"cell": {"a": 4.363, "b": 4.969, "c": 6.536, "alpha": 100.33, "beta": 108.23, "gamma": 90.53}, "sites": [["Fe", "2i", 0.1801, 0.4236, 0.6719], ["Fe", "2i", 0.3218, 0.8397, 0.3288], ["Co", "1a", 0, 0, 0], ["Ni", "1c", 0, 0.5, 0], ["Ni", "2i", 0.1692, 0.9171, 0.6639], ["Ni", "2i", 0.3274, 0.3364, 0.3349], ["Ni", "2i", 0.4972, 0.2469, 0.9984]], "relaxed_in": "r²SCAN", "starting_structure": "a calculated one from the Alexandria database"}, "values": {"anisotropy_constant_MJ_per_m3": 0.42, "anisotropy_energy_meV_per_magnetic_atom": 0.029, "easy_axis": "[0.43 1 0.37]", "hard_axis": "[1 −0.46 0.92]", "direction_is_clear_of_the_k_point_error": true, "anisotropy_field_T": 0.64, "magnetic_hardness_parameter": 0.44, "bound_on_the_energy_product_kJ_per_m3": 510, "spin_magnetisation_T": 1.64, "orbital_moments_μB": {"spins along [0.43 1 0.37]": {"Fe1": 0.058, "Fe2": 0.054, "Co": 0.078, "Ni1": 0.046, "Ni2": 0.045, "Ni3": 0.051, "Ni4": 0.048}, "spins along [1 −0.10 −0.38]": {"Fe1": 0.052, "Fe2": 0.053, "Co": 0.074, "Ni1": 0.046, "Ni2": 0.048, "Ni3": 0.046, "Ni4": 0.05}}}, "ground_state": {"method": "r²SCAN", "program": "dft", "energy_above_hull_meV_per_atom": 82, "magnetic_order": "ferromagnetic"}, "notes_on_the_results": {"notes": ["Spin–orbit coupling is added to the collinear state by second variation. In r²SCAN the spin moments within atomic spheres are Fe1 3.05, Fe2 3.02, Co 2.01, Ni1 0.80, Ni2 0.78, Ni3 0.79, Ni4 0.78 μB. The magnetic atoms are taken to be those of Fe1, Fe2, Co, Ni1, Ni2, Ni3 and Ni4.", "The easiest direction is [0.43 1 0.37]. Spins along [1 −0.10 −0.38] cost 0.0287 meV per magnetic atom more, and along [1 −0.46 0.92], the hardest, 0.0468. The barrier between the first two is K = 0.42 MJ/m³, to within about 0.01 from the k-points and how they are summed.", "In meV per magnetic atom, the energy along [1 −0.10 −0.38] less that along [0.43 1 0.37] is made of +0.0308 from spin–orbit coupling in second variation with smearing, +0.0005 from removing the smearing and −0.0027 from the dipolar fields between the atoms (without a sample's shape). Half the change in each element's spin–orbit energy is Fe +0.0161, Co +0.0034, Ni +0.0109. That splits what two elements cause together equally between them, and would add up to the first part if second order were exact.", "Orbital moments are means over a site's atoms, projected on orthogonalised (Löwdin) atomic orbitals, in second variation, and positive where parallel to the atom's spin.", "The dipolar part is summed over the spin density of the run without spin–orbit coupling. It leaves out each atom's field on itself, taking an atom to be all the points that lie nearest to it. With touching spheres as the atoms, it would be −0.0026 meV per magnetic atom, in place of −0.0027.", "In its projected form, r²SCAN sees the spin density only along the direction that is being tested, so a tilt of the spins away from that direction has no exchange field. Symmetry lets the spins cant when they lie along some of these directions. The projected form leaves out the energy of that canting, which can exceed the whole anisotropy, and reverse its sign.", "The finest k-mesh has 2,560 points. The directions' energies are summed on it by tetrahedra, which have no smearing but converge more slowly with the k-mesh. The density, the spin and orbital moments and the elements' shares have a Gaussian smearing of 0.1 eV. The PAW data and the cutoff, of 561 eV, are the defaults of the DFT code."]}, "run_times": {"this_property": ["r²SCAN single point (12 atoms, 320 k-points, spin-polarised): 28 s on 16 vCPUs (Intel Xeon).", "NumPy and SciPy, dipolar sum over the spin density: 3 s on 16 vCPUs (Intel Xeon).", "r²SCAN single point with force-theorem magnetic anisotropy, continued from the converged state (12 atoms, 320 k-points, 2,560-point k-mesh for the non-self-consistent bands, spin-polarised): 10 min on 16 vCPUs (Intel Xeon).", "Together these used 2.9 vCPU-hours."]}}